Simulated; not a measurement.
{"material": "TiRu on α-Ga₂O₃(0001)", "family": "contacts to zinc oxide and gallium oxide", "design": {"semiconductor": "alpha-Ga2O3", "face": "(0001)", "contact": "TiRu"}, "name": "TiRu on α-Ga₂O₃(0001)", "semiconductor": "alpha-Ga2O3", "semiconductor_face": "(0001)", "contact": "TiRu", "contact_structure": "relaxed from COD 1537946", "contact_space_group": "Pm-3m", "spin": "none, so any magnetic order is left out", "terminating_element": null, "segregated_element": null, "method": "Periodic cells of alternating semiconductor and contact, each with two interfaces and its own orientation of the contact, which takes the strain. The learned potential PET-MAD chose each cell's endings and arrangement. Our DFT code then relaxed all but the semiconductor's middle in r²SCAN (PAW, 480 eV). A barrier joins r²SCAN's Fermi level to the bulk's HSE06 band edges through the electrostatic potential in that middle, with spin–orbit coupling in the valence edge. It and the interface energy are means of the cell's two interfaces. The interface energy is against the bulk semiconductor and the strained contact, whose strain energy is the learned potential's, at the chemical potentials given, which are in the middle of any range that is left free, and against the pure element for any added atoms. That with no reservoir has each cell at the potentials that favour it least, of those that the two crystals allow. A relaxation has settled once its forces are under 0.12 eV/Å and the next step promises under 0.03 eV, or once they are under 0.35 eV/Å and two steps have gained under 0.03 eV.", "check_against_measurements": {"summary": "This method failed its comparison with measurements on such contacts. Against published electron barriers of 28 contacts on ZnO and β-Ga₂O₃, it was 0.57 eV off (root mean square), and 0.28 eV too low on average. The difference between two contacts was 0.75 eV off, which is worse than the 0.25 eV of predicting none, as it makes barriers vary with the metal far more than measured ones do. Compounds and interface energies are unchecked. That comparison came before the search was made to favour stoichiometric faces, and a rerun of most of its cases was still worse than predicting none. The calculated gaps of ZnO and β-Ga₂O₃ are only 2.50 and 4.19 eV, against a measured 3.35 (as quoted in Allen's thesis, University of Canterbury, 2008) and 4.88 (as quoted by Mock et al., Physical Review B 96, 245205, 2017), so hole barriers are probably too low. So these values are this method's, and aren't known to be a real contact's.", "properties": {}}, "notes": ["every interface is clean and at 0 K; the search lets the outer 3 to 4 Å of each crystal mix, which for a reactive metal can take up most or all of the contact, as that may be only 11 Å thick", "the search is short and can miss the lowest arrangement, and the barriers have no image lowering or band bending", "the k-mesh is shifted to leave out the zone's centre, so states at a band's very edge aren't sampled; a negative barrier means that the Fermi level lies in the band, and its size is rough", "VASP supplied the band edges' small steps from the k-mesh to the true extrema, and the spin–orbit shift", "in choosing the cells, any more or less O than a stoichiometric face has was priced at whichever end of the semiconductor's range of chemical potentials favours it least"], "caution": "Some of these results are doubtful; see the notes after them.", "electron_barrier_eV": 0.18, "hole_barrier_eV": 4.45, "hse06_band_gap_eV": 4.62, "interface_energy_J_per_m2": 0.01, "interface_energy_with_no_reservoir_J_per_m2": 0.64, "values_are": "means over the cells", "cells_without_a_result": 0, "barrier_standard_error_eV": 0.63, "barrier_standard_error_is": "from the difference between a cell's two interfaces", "chemical_potentials_against_the_elements_eV": {"Ga": -2.59, "O": -1.72, "Ti": -0.85, "Ru": -0.85}, "cells": [{"contact_face": "(111)", "contact_strains_percent": [-0.4, -0.4], "area_angstrom2": 64.5, "formula": "Ga66O99Ru28Ti34", "electron_barrier_eV": 0.18, "hole_barrier_eV": 4.45, "interface_energy_J_per_m2": 0.01, "rough_electron_barriers_at_the_semiconductors_upper_and_lower_faces_from_the_field_in_its_middle_eV": [0.81, -0.46], "k_mesh": [4, 4, 1], "largest_force_eV_per_angstrom": 0.055, "relaxation_settled": true, "thickest_mixed_layer_angstrom": 2.0, "contact_atoms": 62, "contact_atoms_over_3.6_angstrom_from_the_semiconductors": 29, "structure_from_the_learned_potential": {"lattice_angstrom": [[0.0, 8.633, 0.0], [-7.476, -4.317, 0.0], [3.706, 3.512, 40.476]], "species": ["Ru", "Ru", "Ru", "Ru", "Ti", "Ti", "Ti", "Ti", "Ru", "Ru", "Ru", "Ru", "Ga", "Ga", "Ga", "Ti", "Ti", "Ti", "Ti", "Ti", "Ti", "O", "O", "O", "O", "O", "O", "O", "O", "O", "Ga", "Ga", "Ga", "Ga", "Ga", "Ga", "O", "O", "O", "O", "O", "O", "O", "O", "O", "Ga", "Ga", "Ga", "Ga", "Ga", "Ga", "O", "O", "O", "O", "O", "O", "O", "O", "O", "Ga", "Ga", "Ga", "Ga", "Ga", "Ga", "O", "O", "O", "O", "O", "O", "O", "O", "O", "Ga", "Ga", "Ga", "Ga", "Ga", "Ga", "O", "O", "O", "O", "O", "O", "O", "O", "O", "Ga", "Ga", "Ga", "Ga", "Ga", "Ga", "O", "O", "O", "O", "O", "O", "O", "O", "O", "Ga", "Ga", "Ga", "Ga", "Ga", "Ga", "O", "O", "O", "O", "O", "O", "O", "O", "O", "Ga", "Ga", "Ga", "Ga", "Ga", "Ga", "O", "O", "O", "O", "O", "O", "O", "O", "O", "Ga", "Ga", "Ga", "Ga", "Ga", "Ga", "O", "O", "O", "O", "O", "O", "O", "O", "O", "Ga", "Ga", "Ga", "Ga", "Ga", "Ga", "O", "O", "O", "O", "O", "O", "O", "O", "O", "Ga", "Ga", "Ga", "Ga", "Ga", "O", "O", "O", "O", "O", "O", "O", "Ti", "O", "Ti", "Ti", "Ti", "O", "Ga", "Ga", "Ga", "Ga", "Ru", "Ru", "Ru", "Ru", "Ti", "Ti", "Ti", "Ti", "Ru", "Ru", "Ru", "Ru", "Ti", "Ti", "Ti", "Ti", "Ru", "Ru", "Ru", "Ru", "Ti", "Ti", "Ti", "Ti", "Ru", "Ru", "Ru", "Ru", "Ti", "Ti", "Ti", "Ti", "Ru", "Ru", "Ru", "Ru", "Ti", "Ti", "Ti", "Ti"], "cartesian_positions_angstrom": [[-3.165, 2.548, -16.632], [-6.936, -3.906, -16.628], [-3.155, -1.713, -16.611], [-6.902, 0.41, -16.55], [-5.657, 2.574, -15.652], [-1.961, 4.736, -15.611], [-1.935, 0.397, -15.57], [-5.641, -1.763, -15.553], [-4.386, 4.676, -14.849], [-0.659, 2.622, -14.789], [-0.661, 6.841, -14.775], [-4.512, 0.412, -14.704], [-6.844, -3.877, -14.137], [-3.108, 2.482, -14.118], [-3.221, -1.776, -14.093], [-6.98, 0.406, -13.889], [-5.259, 3.122, -12.77], [-2.646, 4.558, -12.454], [-0.851, 7.558, -12.404], [-0.658, 2.01, -12.368], [-4.689, 0.056, -12.152], [-6.568, 0.232, -11.91], [-1.725, 0.45, -11.666], [-4.343, 4.309, -11.394], [-6.704, 2.892, -11.351], [-1.624, 6.024, -11.31], [-4.298, 1.685, -11.28], [-1.769, 3.093, -11.309], [-4.013, -1.404, -11.192], [-6.745, -2.378, -11.13], [-7.418, 1.33, -10.441], [-5.037, -2.829, -10.421], [-2.604, 1.56, -10.327], [-5.049, 2.931, -9.84], [-2.544, 7.115, -9.795], [-7.44, -1.531, -9.545], [-5.969, 1.414, -9.095], [-0.741, 4.408, -9.115], [-3.24, 0.129, -9.081], [-5.817, 4.477, -9.087], [-3.494, 5.692, -9.044], [-0.789, 7.063, -9.04], [-1.053, 1.41, -9.001], [-3.326, 2.787, -9.006], [-5.685, -1.536, -8.941], [-0.029, 8.591, -8.151], [-4.952, 0.035, -8.126], [-2.515, 4.311, -8.141], [-0.006, 5.765, -7.558], [-4.987, -2.866, -7.525], [-2.482, 1.426, -7.499], [-1.718, 3.016, -6.807], [-6.702, 3.004, -6.806], [-1.746, 5.62, -6.808], [-4.233, 1.322, -6.789], [-6.747, -2.994, -6.8], [-6.507, 0.003, -6.798], [-4.201, -1.299, -6.766], [-4.022, 4.312, -6.774], [-1.515, -0.024, -6.766], [0.006, 2.889, -5.89], [-2.488, -1.453, -5.888], [-4.993, 2.884, -5.892], [-4.977, -0.003, -5.286], [-7.482, -4.31, -5.296], [-2.496, 4.314, -5.294], [-3.238, -0.121, -4.522], [-0.768, 1.576, -4.533], [-3.468, 2.866, -4.537], [-5.741, 4.197, -4.532], [-3.254, 5.882, -4.528], [-5.96, -1.448, -4.534], [-0.752, 4.196, -4.534], [-5.748, 1.57, -4.535], [-0.971, 7.181, -4.536], [-2.492, 1.439, -3.657], [-4.984, -2.878, -3.657], [0.0, 5.755, -3.657], [0.0, 2.878, -3.064], [-2.492, -1.439, -3.064], [-4.984, 2.878, -3.064], [-6.72, 0.128, -2.24], [-1.736, 2.75, -2.24], [-6.498, -2.878, -2.24], [-1.736, 0.128, -2.24], [-4.228, -1.567, -2.24], [-1.513, 5.755, -2.24], [-4.228, 4.445, -2.24], [-6.72, 2.75, -2.24], [-4.005, 1.439, -2.24], [-4.984, 0.0, -1.417], [-7.476, -4.316, -1.417], [-2.492, 4.316, -1.417], [-2.492, 1.439, -0.823], [-4.984, 5.755, -0.823], [-7.476, 1.439, -0.823], [-0.757, 1.311, 0.0], [-5.741, -1.311, 0.0], [-0.979, 4.316, 0.0], [-3.249, 5.627, 0.0], [-0.757, 7.322, 0.0], [-3.471, 0.0, 0.0], [-5.741, 1.311, 0.0], [-3.249, 3.006, 0.0], [-5.963, 4.316, 0.0], [0.0, 2.878, 0.823], [-2.492, -1.439, 0.823], [-4.984, 2.878, 0.823], [-4.984, 0.0, 1.417], [-7.476, -4.316, 1.417], [-2.492, 4.316, 1.417], [-4.228, 1.567, 2.24], [-6.72, -0.128, 2.24], [-4.005, -1.439, 2.24], [-6.72, -2.75, 2.24], [-1.736, -0.128, 2.24], [-6.498, 2.878, 2.24], [-1.736, 5.884, 2.24], [-4.228, 4.188, 2.24], [-1.513, 2.878, 2.24], [-2.492, 1.439, 3.064], [-4.984, -2.878, 3.064], [0.0, 5.755, 3.064], [0.0, 2.878, 3.657], [-2.492, -1.439, 3.657], [-4.984, 2.878, 3.657], [-5.751, -1.558, 4.516], [-3.245, 0.133, 4.521], [-5.948, 1.438, 4.529], [-0.753, 7.056, 4.504], [-5.748, 4.439, 4.512], [-0.977, 1.44, 4.496], [-3.261, 2.754, 4.514], [-0.741, 4.443, 4.503], [-3.476, 5.763, 4.492], [-4.979, -0.001, 5.331], [-7.486, -4.322, 5.286], [-2.485, 4.325, 5.267], [-2.473, 1.454, 5.892], [-5.025, -2.851, 5.876], [0.022, 5.716, 5.902], [-1.52, -0.022, 6.732], [-1.728, 5.64, 6.722], [-4.229, -1.314, 6.749], [-1.72, 2.988, 6.743], [-4.018, 4.378, 6.738], [-6.712, 2.96, 6.788], [-6.719, -3.011, 6.79], [-4.219, 1.306, 6.811], [-6.498, 0.009, 6.854], [-2.505, -1.441, 7.502], [-4.955, 2.921, 7.48], [-7.464, -1.48, 7.789], [-2.468, 4.311, 8.046], [-0.032, -0.017, 8.105], [-4.97, -0.003, 8.186], [-3.52, 2.94, 8.907], [-0.864, 4.104, 8.976], [-5.795, 4.14, 8.991], [-0.922, 7.15, 9.007], [-0.765, 1.459, 9.017], [-3.152, 5.894, 9.01], [-5.866, -1.431, 9.04], [-3.232, -0.143, 9.05], [-5.731, 1.476, 9.315], [-4.946, 5.726, 9.513], [-0.051, 5.573, 9.589], [-2.486, 1.5, 9.584], [-2.292, 7.084, 10.379], [-4.987, 2.984, 10.415], [-4.411, 4.688, 11.114], [-3.594, 1.892, 11.161], [-1.007, 5.751, 11.276], [-1.814, 0.028, 11.418], [-3.882, -1.456, 11.472], [-6.504, 3.067, 11.739], [-6.657, -2.694, 11.999], [-3.859, 0.354, 12.118], [-5.739, 0.424, 12.287], [-0.192, 0.155, 12.36], [-4.892, -2.746, 12.432], [-7.22, 1.502, 12.662], [-3.405, 0.676, 13.83], [-1.716, 1.831, 14.262], [-2.016, 6.059, 14.266], [-5.886, -0.522, 14.276], [-5.621, 3.886, 14.336], [-0.628, 8.193, 14.923], [-4.468, -2.536, 14.991], [-0.73, 3.982, 15.087], [-4.513, 1.84, 15.19], [-3.178, -0.393, 15.6], [-3.202, 3.921, 15.75], [-6.937, 1.773, 15.777], [-6.928, -2.578, 15.788], [-1.944, 1.735, 16.807], [-1.971, 6.109, 16.822], [-5.671, -0.407, 16.825], [-5.704, 3.954, 16.859], [-0.714, 3.922, 17.606], [-4.441, 1.755, 17.628], [-0.726, -0.395, 17.635], [-4.433, -2.532, 17.637], [-6.944, 1.769, 18.559], [-3.195, 3.925, 18.548], [-6.941, -2.55, 18.556], [-3.194, -0.39, 18.555], [-1.954, 1.769, 19.437], [-5.701, -0.391, 19.423], [-1.956, 6.08, 19.43], [-5.696, 3.929, 19.438], [-0.712, 3.923, 20.346], [-4.444, 1.77, 20.355], [-0.71, -0.387, 20.344], [-4.447, -2.549, 20.34], [-3.212, -0.389, 21.211], [-6.94, -2.539, 21.222], [-3.2, 3.924, 21.233], [-6.94, 1.76, 21.225], [-1.954, 1.77, 22.14], [-5.695, -0.392, 22.128], [-1.96, 6.08, 22.123], [-5.691, 3.93, 22.134], [-4.451, -2.554, 23.009], [-0.713, -0.383, 23.008], [-4.44, 1.772, 23.016], [-0.718, 3.915, 23.02]]}, "structure_relaxed_in_r2scan": {"lattice_angstrom": [[0.0, 8.633, 0.0], [-7.476, -4.317, 0.0], [3.647, 3.504, 40.267]], "species": ["Ru", "Ru", "Ru", "Ru", "Ti", "Ti", "Ti", "Ti", "Ru", "Ru", "Ru", "Ru", "Ga", "Ga", "Ga", "Ti", "Ti", "Ti", "Ti", "Ti", "Ti", "O", "O", "O", "O", "O", "O", "O", "O", "O", "Ga", "Ga", "Ga", "Ga", "Ga", "Ga", "O", "O", "O", "O", "O", "O", "O", "O", "O", "Ga", "Ga", "Ga", "Ga", "Ga", "Ga", "O", "O", "O", "O", "O", "O", "O", "O", "O", "Ga", "Ga", "Ga", "Ga", "Ga", "Ga", "O", "O", "O", "O", "O", "O", "O", "O", "O", "Ga", "Ga", "Ga", "Ga", "Ga", "Ga", "O", "O", "O", "O", "O", "O", "O", "O", "O", "Ga", "Ga", "Ga", "Ga", "Ga", "Ga", "O", "O", "O", "O", "O", "O", "O", "O", "O", "Ga", "Ga", "Ga", "Ga", "Ga", "Ga", "O", "O", "O", "O", "O", "O", "O", "O", "O", "Ga", "Ga", "Ga", "Ga", "Ga", "Ga", "O", "O", "O", "O", "O", "O", "O", "O", "O", "Ga", "Ga", "Ga", "Ga", "Ga", "Ga", "O", "O", "O", "O", "O", "O", "O", "O", "O", "Ga", "Ga", "Ga", "Ga", "Ga", "Ga", "O", "O", "O", "O", "O", "O", "O", "O", "O", "Ga", "Ga", "Ga", "Ga", "Ga", "O", "O", "O", "O", "O", "O", "O", "Ti", "O", "Ti", "Ti", "Ti", "O", "Ga", "Ga", "Ga", "Ga", "Ru", "Ru", "Ru", "Ru", "Ti", "Ti", "Ti", "Ti", "Ru", "Ru", "Ru", "Ru", "Ti", "Ti", "Ti", "Ti", "Ru", "Ru", "Ru", "Ru", "Ti", "Ti", "Ti", "Ti", "Ru", "Ru", "Ru", "Ru", "Ti", "Ti", "Ti", "Ti", "Ru", "Ru", "Ru", "Ru", "Ti", "Ti", "Ti", "Ti"], "cartesian_positions_angstrom": [[-3.102, 2.493, -16.57], [-6.857, -3.956, -16.577], [-3.097, -1.784, -16.544], [-6.831, 0.352, -16.51], [-5.585, 2.515, -15.57], [-1.912, 4.671, -15.555], [-1.864, 0.327, -15.463], [-5.575, -1.838, -15.473], [-4.316, 4.599, -14.753], [-0.606, 2.572, -14.763], [-0.6, 6.756, -14.73], [-4.465, 0.352, -14.617], [-6.796, -3.944, -14.078], [-3.039, 2.409, -14.022], [-3.149, -1.831, -14.016], [-6.924, 0.331, -13.819], [-5.179, 3.115, -12.69], [-2.56, 4.506, -12.45], [-0.753, 7.54, -12.4], [-0.659, 1.845, -12.404], [-4.627, 0.042, -12.116], [-6.52, 0.241, -11.849], [-1.772, 0.363, -11.591], [-4.278, 4.29, -11.313], [-6.624, 2.885, -11.247], [-1.586, 6.017, -11.219], [-4.269, 1.672, -11.203], [-1.586, 3.035, -11.112], [-3.985, -1.421, -11.12], [-6.705, -2.436, -11.139], [-7.381, 1.334, -10.408], [-5.036, -2.832, -10.422], [-2.567, 1.554, -10.303], [-5.034, 2.933, -9.84], [-2.513, 7.107, -9.814], [-7.513, -1.5, -9.702], [-5.957, 1.429, -9.018], [-0.71, 4.441, -8.998], [-3.219, 0.122, -9.01], [-5.777, 4.471, -9.01], [-3.482, 5.719, -8.967], [-0.787, 7.083, -8.954], [-1.023, 1.425, -8.93], [-3.317, 2.774, -8.938], [-5.751, -1.532, -8.917], [-0.017, 8.615, -8.145], [-4.957, 0.011, -8.143], [-2.498, 4.314, -8.141], [-0.002, 5.765, -7.557], [-4.988, -2.87, -7.554], [-2.488, 1.425, -7.51], [-1.732, 3.012, -6.743], [-6.712, 3.005, -6.744], [-1.736, 5.619, -6.742], [-4.23, 1.31, -6.739], [-6.727, -3.004, -6.734], [-6.496, 0.016, -6.727], [-4.218, -1.306, -6.728], [-4.015, 4.322, -6.723], [-1.515, -0.005, -6.703], [0.008, 2.888, -5.899], [-2.492, -1.448, -5.894], [-4.987, 2.884, -5.898], [-4.984, 0.001, -5.303], [-7.478, -4.31, -5.303], [-2.493, 4.318, -5.305], [-3.251, -0.127, -4.483], [-0.759, 1.575, -4.49], [-3.469, 2.875, -4.496], [-5.744, 4.189, -4.487], [-3.248, 5.884, -4.488], [-5.962, -1.44, -4.492], [-0.758, 4.189, -4.489], [-5.739, 1.572, -4.49], [-0.976, 7.19, -4.492], [-2.492, 1.439, -3.657], [-4.984, -2.878, -3.657], [0.0, 5.755, -3.657], [0.0, 2.878, -3.064], [-2.492, -1.439, -3.064], [-4.984, 2.878, -3.064], [-6.72, 0.128, -2.24], [-1.736, 2.75, -2.24], [-6.498, -2.878, -2.24], [-1.736, 0.128, -2.24], [-4.228, -1.567, -2.24], [-1.513, 5.755, -2.24], [-4.228, 4.445, -2.24], [-6.72, 2.75, -2.24], [-4.005, 1.439, -2.24], [-4.984, 0.0, -1.417], [-7.476, -4.316, -1.417], [-2.492, 4.316, -1.417], [-2.492, 1.439, -0.823], [-4.984, 5.755, -0.823], [-7.476, 1.439, -0.823], [-0.757, 1.311, 0.0], [-5.741, -1.311, 0.0], [-0.979, 4.316, 0.0], [-3.249, 5.627, 0.0], [-0.757, 7.322, 0.0], [-3.471, 0.0, 0.0], [-5.741, 1.311, 0.0], [-3.249, 3.006, 0.0], [-5.963, 4.316, 0.0], [0.0, 2.878, 0.823], [-2.492, -1.439, 0.823], [-4.984, 2.878, 0.823], [-4.984, 0.0, 1.417], [-7.476, -4.316, 1.417], [-2.492, 4.316, 1.417], [-4.228, 1.567, 2.24], [-6.72, -0.128, 2.24], [-4.005, -1.439, 2.24], [-6.72, -2.75, 2.24], [-1.736, -0.128, 2.24], [-6.498, 2.878, 2.24], [-1.736, 5.884, 2.24], [-4.228, 4.188, 2.24], [-1.513, 2.878, 2.24], [-2.492, 1.439, 3.064], [-4.984, -2.878, 3.064], [0.0, 5.755, 3.064], [0.0, 2.878, 3.657], [-2.492, -1.439, 3.657], [-4.984, 2.878, 3.657], [-5.743, -1.562, 4.478], [-3.252, 0.137, 4.478], [-5.956, 1.434, 4.485], [-0.749, 7.064, 4.463], [-5.747, 4.446, 4.476], [-0.979, 1.437, 4.463], [-3.254, 2.758, 4.478], [-0.744, 4.449, 4.468], [-3.476, 5.752, 4.461], [-4.982, -0.001, 5.327], [-7.482, -4.319, 5.292], [-2.481, 4.324, 5.29], [-2.48, 1.464, 5.903], [-5.014, -2.859, 5.888], [0.018, 5.727, 5.906], [-1.52, -0.015, 6.675], [-1.738, 5.647, 6.679], [-4.214, -1.306, 6.693], [-1.722, 3.015, 6.7], [-4.021, 4.35, 6.718], [-6.708, 2.988, 6.725], [-6.729, -2.996, 6.74], [-4.225, 1.321, 6.754], [-6.486, 0.002, 6.78], [-2.497, -1.428, 7.506], [-4.973, 2.9, 7.54], [-7.468, -1.462, 7.78], [-2.478, 4.308, 8.074], [-0.032, 0.013, 8.094], [-4.967, 0.018, 8.163], [-3.473, 2.923, 8.928], [-0.822, 4.171, 8.909], [-5.782, 4.183, 8.942], [-0.938, 7.182, 8.928], [-0.796, 1.497, 8.943], [-3.16, 5.921, 8.957], [-5.86, -1.423, 8.975], [-3.236, -0.125, 8.973], [-5.746, 1.569, 9.117], [-4.94, 5.762, 9.537], [-0.04, 5.633, 9.597], [-2.467, 1.444, 9.727], [-2.306, 7.136, 10.366], [-4.965, 3.042, 10.421], [-4.395, 4.742, 11.064], [-3.737, 1.841, 11.172], [-1.091, 5.839, 11.193], [-1.784, 0.155, 11.239], [-3.89, -1.406, 11.449], [-6.548, 3.111, 11.591], [-6.64, -2.688, 11.983], [-4.136, 0.329, 12.195], [-6.006, 0.444, 11.774], [-0.194, 0.171, 12.261], [-4.881, -2.71, 12.474], [-7.221, 1.498, 12.559], [-3.174, 0.683, 13.731], [-1.702, 1.932, 14.118], [-1.992, 6.037, 14.176], [-5.834, -0.498, 14.217], [-5.602, 3.835, 14.211], [-0.607, 8.152, 14.828], [-4.437, -2.549, 14.962], [-0.69, 3.974, 15.01], [-4.452, 1.783, 14.993], [-3.128, -0.41, 15.484], [-3.194, 3.92, 15.598], [-6.901, 1.751, 15.651], [-6.907, -2.602, 15.625], [-1.92, 1.723, 16.699], [-1.931, 6.078, 16.726], [-5.642, -0.437, 16.739], [-5.669, 3.913, 16.736], [-0.689, 3.893, 17.508], [-4.404, 1.718, 17.495], [-0.704, -0.422, 17.51], [-4.407, -2.568, 17.536], [-6.916, 1.734, 18.435], [-3.175, 3.887, 18.436], [-6.919, -2.587, 18.438], [-3.172, -0.424, 18.438], [-1.935, 1.728, 19.299], [-5.677, -0.426, 19.302], [-1.928, 6.039, 19.305], [-5.671, 3.882, 19.306], [-0.695, 3.878, 20.225], [-4.431, 1.724, 20.221], [-0.691, -0.438, 20.209], [-4.429, -2.6, 20.215], [-3.197, -0.438, 21.068], [-6.925, -2.589, 21.08], [-3.185, 3.869, 21.102], [-6.921, 1.708, 21.088], [-1.941, 1.707, 22.0], [-5.685, -0.454, 22.0], [-1.95, 6.026, 21.99], [-5.687, 3.873, 21.995], [-4.432, -2.618, 22.866], [-0.712, -0.446, 22.846], [-4.43, 1.706, 22.871], [-0.705, 3.857, 22.887]]}}], "notes_on_the_results": {"notes": ["in cell 1 one or more of the contact's atoms have at least four O neighbours, as in their oxide, which the mixed layer's thickness can miss; the barrier is that of this reacted interface", "at electron barriers under 0.27 eV the Fermi level is inside r²SCAN's own conduction band, whose electrons may hold the barrier up", "in its cell the two crystals have mixed, so the interface isn't abrupt: the barrier there is that of the mixed layer found, and not of the contact's own crystal and face, and the interface energy includes the heat of that reaction, as far as this thin cell and short search let it go", "the search could add or remove atoms at the chemical potentials given, as if from a reservoir, and the interface energy includes what that gained; had the two crystals been their only source, with pure elements left over, the same cells would give 0.64 J/m², or less if those elements reacted in turn"]}, "run_times": ["structure search with the learned potential PET-MAD (227 atoms): 864 s on 16 vCPUs (AMD EPYC).", "r²SCAN relaxation in our DFT code (227 atoms): 1,146 s on 16 vCPUs (Intel Xeon).", "r²SCAN single point in our DFT code (227 atoms): 972 s on 60 vCPUs (Intel Xeon)."]}